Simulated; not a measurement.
{"formula": "Cr3GeC", "space_group": "Cmcm", "property": "surface energy and work function", "of": {"face": "(1 3 0)", "termination": "Ge, with 3 Cr at 0.23 Å beneath it as cut"}, "method": {"name": "r²SCAN on a slab", "program": "dft", "known_error": "In our r²SCAN tests on four faces of Fe and Ni, work functions were 0.25 to 1.0 eV too low, and Fe's mean surface energy matched measurement; other magnets' are untested."}, "notes": ["The slab was started in the crystal's magnetic order, and no other was tried at the face.", "The surface stress is rough: in our test on one face of a metal, it went from 0.8 to 1.9 N/m with the mesh and the thickness.", "The moments are sizes, for each element's outermost atoms, however deep those lie. Each is within a sphere whose radius is about 0.4 of its atom's shortest bond, so a change in that bond at the face changes the value by that alone.", "The cut breaks 33.8 Cr–Cr (2.71 to 3.03 Å), 15.0 Cr–Ge (2.57 to 3.05 Å) and 7.5 Cr–C (1.99 Å) bonds per nm², for the two new faces together.", "The slab is bare and stoichiometric. A learned potential (PET-OMat) chose its cut and starting positions, from which r²SCAN relaxed it. A reconstruction may have been missed, and no other thickness was tried.", "The remaining notes are on the crystal's structure and ground state.", "r²SCAN can give a metal moments that are too large, or that the real one lacks, and can choose the wrong order."], "structure": {"cell": {"a": 2.879, "b": 10.41, "c": 7.877}, "sites": [["Cr", "4c", 0, 0.0318, 0.25], ["Cr", "8f", 0, 0.3734, 0.0465], ["Ge", "4c", 0, 0.739, 0.25], ["C", "4a", 0, 0, 0]], "relaxed_in": "r²SCAN", "starting_structure": "a calculated one from the Materials Project", "slab": {"atoms": 100, "thickness_A": 11.1, "surface_cell": {"a": 7.88, "b": 13.53, "gamma": 90.0}}}, "values": {"surface_energy_J_per_m2": 1.51, "work_function_eV": 4.62, "tensile_surface_stress_averaged_over_directions_N_per_m": 2.7, "outer_atoms_move_out_from_slab_middle_A": {"Ge": 0.01}, "moment_within_spheres_of_topmost_atoms_μB": {"Cr": 2.48}, "their_moment_within_spheres_in_the_crystal_μB": {"Cr": 1.8}}, "ground_state": {"method": "r²SCAN", "program": "dft", "energy_above_hull_meV_per_atom": 0, "magnetic_order": "antiferromagnetic"}, "run_times": {"this_property": ["The learned potential PET-OMat, first guess at the structure, which DFT may not use (20 atoms): 10 s on 4 vCPUs (Intel Xeon).", "The learned potential PET-OMat, screening and relaxations of candidate slabs, 4 runs: from 60 s (at most 96 atoms, 1 face) to 2.8 min (at most 116 atoms, 6 faces) on 16 vCPUs, summing to 7.5 min.", "r²SCAN relaxation in a fixed cell, 3 runs (spin-polarised, cell with vacuum): from 48 s (20 atoms, 65 k-points, 7 steps) to 3.0 min (100 atoms, 15 k-points, 8 steps) on 16 vCPUs (AMD EPYC), summing to 6.4 min.", "r²SCAN single point, 6 runs (spin-polarised): from 45 s (20 atoms, 133 k-points, cell with vacuum) to 4.8 min (100 atoms, 28 k-points, cell with vacuum) on 16 vCPUs (AMD EPYC), summing to 12 min.", "Together these used 6.9 vCPU-hours.", "These runs were for 3 cuts of its faces together."]}}